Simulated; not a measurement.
{"formula": "V6O5F19", "space_group": "Cm", "property": "relaxed structure and formation energy", "method": {"name": "r²SCAN+U+rVV10 (U = 1 eV on V)", "program": "dft", "known_error": "On oxides and halides with a U in our tests, it missed measured formation enthalpies by 0.03 eV per atom and volumes by 2% on average; but in 131 F-rich crystals, r²SCAN+rVV10, mostly without a U, made every volume smaller than the measured one, by 6% on average. Its competing phases and elements may have used any of our builds. Put on one zero, their energies agreed within 0.13 meV per atom in nine of ten, but about one magnetic run in fifty ended in another state."}, "notes": ["The energies of the metals with a U, and of O₂, F₂ and Cl₂, each have a shift that is fitted to measured formation enthalpies.", "In our tests on fluorides of Cr and Co, the method favoured the metal's higher valence by about 0.2 eV per metal atom, which bears on the energy above the hull.", "A label such as V1 counts that element's sites, in the structure's order.", "The formation energy is relative to V's fitted energy, O₂'s fitted energy and F₂'s fitted energy.", "Its gap is called direct or indirect in the zone of the magnetic cell, which is twice as large as the crystal's primitive cell and folds its bands.", "In our tests on five chlorides and bromides, the gap in r²SCAN with a U was up to 1.5 eV too narrow. We have tested no fluoride, whose gap may be several eV too narrow.", "r²SCAN+U+rVV10 can choose the wrong magnetic order, or give one to a crystal that really has none.", "A U can give moments to a compound with one d electron that really has none, as it does the metal SrVO₃, and VO₂, whose ions really pair."], "caution": "Some of these results are doubtful; see the notes after them.", "values": {"formation_energy_eV_per_atom": -2.732, "energy_above_hull_meV_per_atom": 15, "band_gap_eV": 1.82, "gap_is_direct": true, "least_direct_gap_eV": 1.82, "density_g_per_cm3": 3.48, "volume_Å3_per_atom": 11.88, "magnetic_order": "antiferromagnetic", "kind_of_order_is_decided_in_this_method": true, "net_moment_μB_per_formula_unit": 0.0, "dimensions_of_bonding": 2, "is_polar": true, "nearest_neighbours_Å": {"V–O": 1.59, "V–F": 1.73}, "neighbours": {"V1": "5 F at 1.73 to 1.97 Å and 1 O at 2.12 Å [VF₅O octahedron, uneven bonds, angles 82 to 98°]", "V2": "1 O at 1.59 Å and 5 F (4 at 1.74 to 1.92 and 1 at 2.31 Å) [VOF₅ octahedron, uneven bonds, angles 76 to 104°]", "V3 and V4": "2 O (1 at 1.60 and 1 at 2.06 to 2.10 Å) and 4 F (3 at 1.74 to 1.77 and 1 at 2.32 to 2.42 Å) [VO₂F₄ octahedron, uneven bonds, angles 75 to 105°]", "O1, O2 and O3": "2 V (1 at 1.59 to 1.60 and 1 at 2.06 to 2.12 Å) (175 to 179° apart)", "F1 and F2": "2 V at 1.88 to 1.97 Å (170° apart)", "F3, F10 and F11": "2 V (1 at 1.76 to 1.79 and 1 at 2.31 to 2.42 Å) (160 to 180° apart)", "F4, F5, F6, F7, F8 and F9": "1 V at 1.73 to 1.74 Å"}, "shortest_distances_of_other_pairs_Å": {"V–V": 3.66}, "lowest_mixture_of_other_formulas": [{"formula": "VOF3", "space_group": "P2_1/c", "share_of_atoms": 0.833, "formation_energy_eV_per_atom": -2.7, "structure_is_from": "our own calculations"}, {"formula": "VF4", "space_group": "P2_1/c", "share_of_atoms": 0.167, "formation_energy_eV_per_atom": -2.982}], "energy_above_that_mixture_meV_per_atom": 15}, "structure": {"cell": {"a": 5.469, "b": 23.8, "c": 5.479, "beta": 91.06}, "sites": [["V", "2a", 0, 0, 0], ["V", "2a", 0.4745, 0, 0.5254], ["V", "4b", 0.0445, 0.1667, 0.544], ["V", "4b", 0.4935, 0.1667, 0.0471], ["O", "2a", 0.269, 0, 0.7275], ["O", "4b", 0.2508, 0.1664, 0.7552], ["O", "4b", 0.2924, 0.1665, 0.2548], ["F", "2a", 0.2608, 0, 0.2423], ["F", "2a", 0.751, 0, 0.7349], ["F", "2a", 0.7695, 0, 0.2287], ["F", "4b", 0.0175, 0.2631, 0.962], ["F", "4b", 0.0215, 0.4035, 0.964], ["F", "4b", 0.0228, 0.072, 0.9634], ["F", "4b", 0.0236, 0.0964, 0.4597], ["F", "4b", 0.0238, 0.4292, 0.4678], ["F", "4b", 0.028, 0.2371, 0.4603], ["F", "4b", 0.2729, 0.3328, 0.2145], ["F", "4b", 0.2729, 0.333, 0.7098]], "relaxed_in": "r²SCAN+U+rVV10 (U = 1 eV on V)", "before_relaxation": {"source": "a calculated one from the Materials Project", "space_group": "P1", "cell": {"a": 5.397, "b": 5.573, "c": 14.804, "alpha": 79.17, "beta": 89.69, "gamma": 88.37}, "sites": [["V", "1a", 0, 0, 0], ["V", "1a", 0.0005, 0.3341, 0.3328], ["V", "1a", 0.0244, 0.5909, 0.6693], ["V", "1a", 0.4948, 0.4443, 0.0121], ["V", "1a", 0.4953, 0.7782, 0.3449], ["V", "1a", 0.552, 0.1249, 0.6731], ["O", "1a", 0.2673, 0.2527, 0.03], ["O", "1a", 0.2684, 0.5857, 0.3619], ["O", "1a", 0.7664, 0.2003, 0.9832], ["O", "1a", 0.7678, 0.5355, 0.3149], ["O", "1a", 0.8484, 0.372, 0.6502], ["F", "1a", 0.0059, 0.2505, 0.4539], ["F", "1a", 0.0074, 0.9133, 0.1211], ["F", "1a", 0.1423, 0.7231, 0.5602], ["F", "1a", 0.1652, 0.0539, 0.8947], ["F", "1a", 0.1668, 0.3828, 0.2276], ["F", "1a", 0.281, 0.9336, 0.6963], ["F", "1a", 0.3289, 0.4091, 0.6955], ["F", "1a", 0.3508, 0.0614, 0.3649], ["F", "1a", 0.3513, 0.7294, 0.0309], ["F", "1a", 0.5011, 0.2293, 0.5541], ["F", "1a", 0.5033, 0.5393, 0.8913], ["F", "1a", 0.505, 0.8763, 0.2242], ["F", "1a", 0.6576, 0.0868, 0.7881], ["F", "1a", 0.6619, 0.403, 0.1173], ["F", "1a", 0.6615, 0.7344, 0.4502], ["F", "1a", 0.7643, 0.8507, 0.6493], ["F", "1a", 0.8577, 0.0611, 0.3136], ["F", "1a", 0.8583, 0.7276, 0.9797], ["F", "1a", 0.9907, 0.5947, 0.7875]]}}, "notes_on_the_results": {"notes": ["DFT reaches this structure both by itself and after a learned potential has taken the relaxation's first steps. No distortion of lower symmetry was looked for, except any that an order of spins or orbitals brings, so the crystal may be unstable against one.", "The hull is built from a list of measured and predicted phases of these elements, in the same method. Most of those were relaxed by a learned potential and then loosely by DFT, which in a few left the potential's cell as it was. Where a further search of such a phase's structure and magnetic order ended lower and lowers the hull, that result counts.", "The crystal's relaxation began in space group P1 with 30 atoms in the primitive cell, and ended within 0.03 Å of the higher symmetry of space group Cm.", "Through their 1 O and 5 F, V1 and V2 each share corners with 4 V (V–O/F–V 170 to 180°). Through their 2 O and 4 F, V3 and V4 each share corners with 4 V (V–O/F–V 160 to 177°).", "The strongest bonds, judged by their lengths, form layers, and the shortest contact between those is F–F at 2.78 Å.", "Another structure of this formula, one from the Materials Project in space group P1, lies 5 meV per atom above the crystal, which counts as a tie, and its volume is about 3% larger.", "Occupations of the d shells' natural orbitals, out of 1 for each spin, with U = 1 eV on V: V3, 0.35, 0.33, 0.31, 0.29, 0.23 in both spins; V2, majority 0.36, 0.34 × 2, 0.28, 0.21 and minority 0.36, 0.33, 0.29, 0.28, 0.21; V4, 0.35, 0.33, 0.31, 0.30, 0.22 in both spins; V1, majority 0.97, 0.32, 0.24, 0.22 × 2 and minority 0.29, 0.21, 0.20, 0.18, 0.10.", "The electrons with a U may settle in several states, and this is the lowest that a search found in this cell."]}, "run_times": {"relaxation_and_ground_state": ["The learned potential PET-OMat, first guess at the structure, which DFT may not use (30 atoms): 16 s on 4 vCPUs (AMD EPYC).", "r²SCAN+U+rVV10 single point (30 atoms, 30 k-points, spin-polarised): 4 s on one H100 GPU.", "r²SCAN+U+rVV10 single point, 17 runs: from 10 s (30 atoms, 32 k-points, light settings) to 2.2 min (60 atoms, 36 k-points, spin-polarised, light settings) on 16 vCPUs (AMD EPYC), summing to 15 min.", "r²SCAN+U+rVV10 single point, 4 runs (spin-polarised): from 46 s to 1.9 min (both of those: 60 atoms, 8 k-points, light settings) on 4 vCPUs (Intel Xeon), summing to 5.1 min.", "r²SCAN+U+rVV10 search for the lowest filling of the orbitals (30 atoms, 9 k-points, spin-polarised, light settings): 14 s on 16 vCPUs (AMD EPYC).", "r²SCAN+U+rVV10 search for the lowest filling of the orbitals, 2 runs (spin-polarised, light settings): 1.9 min (60 atoms, 4 k-points) and 2.2 min (30 atoms, 9 k-points) on 4 vCPUs (Intel Xeon).", "r²SCAN+U+rVV10 relaxation, 2 runs (spin-polarised): 11 s (60 atoms, 18 k-points, 9 steps) and 11 s (30 atoms, 30 k-points, 14 steps) on one H100 GPU.", "r²SCAN+U+rVV10 relaxation, 7 runs (spin-polarised): from 37 s (30 atoms, 24 k-points, 2 steps) to 4.9 min (60 atoms, 64 k-points, 2 steps) on 16 vCPUs, summing to 17 min.", "r²SCAN+U+rVV10 relaxation (30 atoms, 16 k-points, spin-polarised, 15 steps): 3.3 min on 4 vCPUs (Intel Xeon 6975P-C).", "r²SCAN+U+rVV10 single point with band energies, 2 runs (60 atoms, 64 k-points, spin-polarised): 2.7 min (bands at 45 k-points) and 4.9 min (bands at 94 k-points) on 16 vCPUs (AMD EPYC).", "r²SCAN+U+rVV10 single point with band energies (60 atoms, 64 k-points, bands at 30 k-points, spin-polarised): 8 s on one H100 GPU.", "Together these used 11 vCPU-hours and 34 s of an H100."]}}